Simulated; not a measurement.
{"formula": "Zn2Mo3O8", "space_group": "P6_3mc", "property": "relaxed structure and ground state", "method": {"name": "LDA", "program": "dft", "in_general": "The crystal is relaxed with density functional theory in a plane-wave PAW code, using LDA, the local density approximation, with spin. DFT starts from a learned potential's guess (PET-MAD or PET-OMat) where that lies near the starting structure, and from the starting structure too where the guess goes far. A few collinear magnetic orders are tried wherever a moment survives, and the relaxation keeps the starting symmetry unless such an order lowers it. All this is at 0 K, for perfectly ordered crystals, without zero-point energy, spin–orbit coupling, a Hubbard U or long-range dispersion forces.", "caveats": ["Its PAW files were made for PBE, and in tests two programs' LDA formation energies typically differed by 0.01 eV per atom, and by 0.02 in oxides."]}, "structure": {"cell": {"a": 5.701, "c": 9.77}, "sites": [["Zn", "2b", "1/3", "2/3", 0], ["Zn", "2b", "1/3", "2/3", 0.4311], ["Mo", "6c", 0.146, 0.854, 0.6986], ["O", "2a", 0, 0, 0.0563], ["O", "2b", "1/3", "2/3", 0.8042], ["O", "6c", 0.1666, 0.8334, 0.3172], ["O", "6c", 0.4886, 0.5114, 0.5831]], "relaxed_in": "LDA", "starting_structure": "a measured one from the Crystallography Open Database", "before_relaxation": {"space_group": "P6_3mc", "cell": {"a": 5.784, "c": 9.9}, "sites": [["Zn", "2b", "1/3", "2/3", 0], ["Zn", "2b", "1/3", "2/3", 0.4353], ["Mo", "6c", 0.146, 0.854, 0.6986], ["O", "2a", 0, 0, 0.0567], ["O", "2b", "1/3", "2/3", 0.8034], ["O", "6c", 0.1672, 0.8328, 0.3152], ["O", "6c", 0.4884, 0.5116, 0.5823]]}}, "values": {"volume_Å3_per_atom": 10.58, "density_g_per_cm3": 6.6, "formation_energy_eV_per_atom": -2.136, "band_gap_eV": 1.66, "least_direct_gap_eV": 1.7, "magnetic_order": "none"}, "measured": ["Measured at an unlisted temperature: a = 5.784 Å and c = 9.900 Å (Abe et al., Journal of Solid State Chemistry, 2009; COD 1563740). The relaxed volume is 4.1% smaller. In the measured cell, the relaxed fractional coordinates put every atom within 0.05 Å of its measured place."], "notes_on_the_results": {"notes": ["Relaxed Zn₂Mo₃O₈: space group P6_3mc, 26 atoms in the primitive cell, 10.58 Å³ per atom, 6.60 g/cm³", "Neighbours: Zn1 has 4 O (1 at 1.91 and 3 at 1.94 Å) [ZnO₄ tetrahedron, angles 104 to 115°]. Zn2 has 6 O (3 at 1.99 and 3 at 2.13 Å) [ZnO₆ octahedron, angles 77 to 95°]. Mo has 6 O at 1.94 to 2.12 Å and 2 Mo at 2.50 Å [MoO₆ octahedron, angles 79 to 101°]. O1 has 3 Mo at 2.00 Å. O2 has 1 Zn at 1.91 Å and 3 Mo at 2.12 Å. O3 has 2 Mo at 1.94 Å and 1 Zn at 1.99 Å. O4 has 2 Zn at 1.94 and 2.13 Å and 2 Mo at 2.05 Å. The shortest Zn–Mo distance is 3.20 Å and Zn–Zn 3.36 Å.", "Formation energy: −2.136 eV per atom, from hcp Zn (space group P6_3/mmc), bcc Mo (space group Im-3m) and O₂ molecules.", "Magnetism: no moments survive from a start with parallel spins.", "Band gap (LDA): 1.66 eV, indirect, from a point near k = (0.29, 0.25, 0) to a point near k = (0.43, 0, 0). At their nearest, the two edges' k-points lie 0.28 Å⁻¹ apart. The least direct gap is 1.70 eV, at a point near k = (0.43, 0, 0). Here k is in the reciprocal axes of the conventional cell."]}, "run_times": {"this_calculation": ["The learned potential PET-MAD, first guess at the structure, which DFT may not use (26 atoms): 13 s on 4 vCPUs (AMD EPYC).", "LDA single point, 2 runs (26 atoms): 27 s (196 k-points) and 30 s (48 k-points, spin-polarised) on 4 vCPUs.", "LDA relaxation (26 atoms, 48 k-points, 7 steps): 16 s on 4 vCPUs (AMD EPYC).", "LDA single point with band energies, 2 runs (26 atoms, 48 k-points): 15 s (bands at 14 k-points) and 39 s (bands at 50 k-points) on 4 vCPUs (AMD EPYC).", "Together these used 9.3 vCPU-minutes."]}}